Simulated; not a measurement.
{"formula": "C30H22N2S6", "space_group": "P-1", "property": "spin–orbit splittings at the band edges", "method": {"name": "r²SCAN with spin–orbit coupling", "program": "dft", "known_error": "In our tests on 11 semiconductors with no atom heavier than tellurium, r²SCAN's split-off energies were typically 5% under the measured ones (in Carrier and Wei, arXiv:cond-mat/0403409), while its gaps are usually too narrow, and its spin splittings have had only one test against measurement (Sakano et al., arXiv:1205.3005)."}, "notes": ["The bands, and so the gap, were made self-consistent with spin–orbit coupling, with no atom moved.", "The crystal has an inversion, which with time reversal keeps every level twofold, so no band's spins are split."], "caution": "The crystal's structure or ground state is in some doubt; see the notes after the results.", "values": {"r²SCAN_gap_without_the_coupling_eV": 0.25, "r²SCAN_gap_with_the_coupling_eV": 0.25, "valence_top_at": "Γ", "conduction_bottom_at": "Γ", "valence_spin_splitting_meV": 0, "valence_spin_splitting_coefficient_α_eV_Å": 0, "conduction_spin_splitting_meV": 0, "conduction_spin_splitting_coefficient_α_eV_Å": 0}, "structure": {"cell": {"a": 7.263, "b": 8.115, "c": 11.628, "alpha": 69.03, "beta": 77.05, "gamma": 92.85}, "sites": [["C", "2i", 0.0132, 0.4451, 0.2154], ["C", "2i", 0.0912, 0.3154, 0.2949], ["C", "2i", 0.1205, 0.5514, 0.0918], ["C", "2i", 0.1516, 0.852, 0.2478], ["C", "2i", 0.281, 0.2888, 0.2533], ["C", "2i", 0.2925, 0.614, 0.3882], ["C", "2i", 0.3072, 0.5286, 0.0452], ["C", "2i", 0.3457, 0.7684, 0.8311], ["C", "2i", 0.3693, 0.6735, 0.4802], ["C", "2i", 0.3636, 0.1583, 0.3355], ["C", "2i", 0.3907, 0.3948, 0.1267], ["C", "2i", 0.419, 0.6361, 0.9154], ["C", "2i", 0.4328, 0.9591, 0.0575], ["C", "2i", 0.4524, 0.869, 0.7065], ["C", "2i", 0.4633, 0.817, 0.1666], ["H", "2i", 0.0106, 0.2333, 0.3913], ["H", "2i", 0.0533, 0.6522, 0.0322], ["H", "2i", 0.1324, 0.5343, 0.7525], ["H", "2i", 0.1432, 0.5553, 0.4286], ["H", "2i", 0.2024, 0.7968, 0.8603], ["H", "2i", 0.2934, 0.7765, 0.5006], ["H", "2i", 0.278, 0.0805, 0.4316], ["H", "2i", 0.3496, 0.5591, 0.5696], ["H", "2i", 0.3737, 0.5164, 0.3639], ["H", "2i", 0.3876, 0.9695, 0.6446], ["H", "2i", 0.5213, 0.7248, 0.4422], ["N", "2i", 0.3018, 0.7608, 0.2674], ["S", "2i", 0.055, 0.1761, 0.6488], ["S", "2i", 0.2024, 0.0116, 0.0919], ["S", "2i", 0.3346, 0.2657, 0.8269]], "relaxed_in": "r²SCAN+rVV10", "starting_structure": "a measured one from the Crystallography Open Database"}, "ground_state": {"method": "r²SCAN+rVV10", "program": "dft", "energy_above_hull_meV_per_atom": 162, "magnetic_order": "none"}, "notes_on_the_results": {"notes": ["Without the coupling, neither edge is a threefold level that lies clear of the other bands, so no split-off energy is given.", "The remaining notes are on the crystal's structure and ground state.", "Its volume ends 6% smaller than in the measured structure from which it began. The calculation leaves out thermal and zero-point expansion.", "In r²SCAN+rVV10, a gap as narrow as this crystal's is often half the real one, or less."]}, "run_times": {"this_property": ["r²SCAN single point, 2 runs (60 atoms): 11 s (18 k-points) and 33 s (72 k-points) on 16 vCPUs (Intel Xeon).", "r²SCAN single point with band energies, 2 runs (60 atoms, 48 k-points): 28 s (bands at 7 k-points) and 73 s (bands at 154 k-points) on 16 vCPUs (Intel Xeon).", "r²SCAN+SOC single point with band energies (60 atoms, 36 k-points, with a search for the band edges over many further k-points): 59 s on 16 vCPUs (Intel Xeon).", "Together these used 54 vCPU-minutes."]}}